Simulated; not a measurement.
{"series": "decomposition of an adsorbed fragment, as the site changes (reaction: Si₂H₅* → SiH₂* + SiH₃*; crystal: Si; face: (001)-2×1; cover of the other sites: none; other atom's group: H)", "what_changes": "the site", "about": "These values are gathered from the members' own records, and the series may have further members that aren't given here. A pair of members is compared in the methods that have both. The methods disagree on it if two put it in opposite orders, each by more than any stated margin, and it's otherwise too close to tell if one is within that margin. Signs are counted likewise. A percentage is null where the mean size is within the margin. Agreement between methods doesn't show that they're right.", "quantities": [{"quantity": "the barrier from the lowest earlier minimum on the surface to the saddle, in eV", "methods_and_checks": ["Plane-wave PAW DFT on slabs in the DFT code, with no zero-point terms. A learned potential proposed the structures, r²SCAN+rVV10 converged them, and any other method is a single point on those. This sort of step missed our check against measurements. Against a barrier that we estimated from the measured lifetime of SiH₃ on Si(001) and an assumed prefactor, with zero-point terms added and the lowest of our mechanisms, r²SCAN+rVV10 was 0.34 eV too low (36% of its size). On the same structures the error was 0.34 eV (37%) in HSE06-D3(BJ), 0.53 eV (56%) in rev-vdW-DF2, 0.40 eV (43%) in RPBE. RPBE has no dispersion term, so can put a state that dispersion binds, as it does a large adsorbed molecule, far too high. The methods' agreement is therefore also counted without it."], "members": [{"member": "at neighbouring atoms of two dimers in one row (Si–Si₂H₅ and Si–H)", "note": "Its own record lists a doubt. In one of its states a bare dimer is flat, and the methods disagree on what that costs.", "r²SCAN+rVV10": 0.74, "HSE06-D3(BJ)": 0.85, "rev-vdW-DF2": 0.91, "RPBE": 1.11}, {"member": "at the two atoms of one dimer (Si–Si₂H₅ and Si–H)", "note": "Its own record lists a doubt.", "r²SCAN+rVV10": 1.41, "HSE06-D3(BJ)": 1.49, "rev-vdW-DF2": 1.35, "RPBE": 1.52}], "agreement": {"margin": 0.03, "all methods but RPBE": {"on_each_member's_sign": {"agree": 2, "disagree": 0}, "on_each_pair's_order": {"agree": 1, "disagree": 0}}, "all methods": {"on_each_member's_sign": {"agree": 2, "disagree": 0}, "on_each_pair's_order": {"agree": 1, "disagree": 0}}, "HSE06-D3(BJ) against r²SCAN+rVV10": {"on_each_member's_sign": {"agree": 2, "disagree": 0}, "on_each_pair's_order": {"agree": 1, "disagree": 0}, "mean_difference": 0.095, "mean_absolute_difference_as_percent_of_the_mean_size": 8.8, "mean_absolute_difference_in_changes_between_members_as_percent_of_their_mean_size": 4.5}, "rev-vdW-DF2 against r²SCAN+rVV10": {"on_each_member's_sign": {"agree": 2, "disagree": 0}, "on_each_pair's_order": {"agree": 1, "disagree": 0}, "mean_difference": 0.055, "mean_absolute_difference_as_percent_of_the_mean_size": 10.7, "mean_absolute_difference_in_changes_between_members_as_percent_of_their_mean_size": 34.3}, "RPBE against r²SCAN+rVV10": {"on_each_member's_sign": {"agree": 2, "disagree": 0}, "on_each_pair's_order": {"agree": 1, "disagree": 0}, "mean_difference": 0.24, "mean_absolute_difference_as_percent_of_the_mean_size": 22.3, "mean_absolute_difference_in_changes_between_members_as_percent_of_their_mean_size": 38.8}}}, {"quantity": "the largest rise on the whole way from the reactants to the products, any desorption included, in eV", "methods_and_checks": ["Plane-wave PAW DFT on slabs in the DFT code, with no zero-point terms. A learned potential proposed the structures, r²SCAN+rVV10 converged them, and any other method is a single point on those. This sort of step missed our check against measurements. Against a barrier that we estimated from the measured lifetime of SiH₃ on Si(001) and an assumed prefactor, with zero-point terms added and the lowest of our mechanisms, r²SCAN+rVV10 was 0.34 eV too low (36% of its size). On the same structures the error was 0.34 eV (37%) in HSE06-D3(BJ), 0.53 eV (56%) in rev-vdW-DF2, 0.40 eV (43%) in RPBE. RPBE has no dispersion term, so can put a state that dispersion binds, as it does a large adsorbed molecule, far too high. The methods' agreement is therefore also counted without it."], "members": [{"member": "at neighbouring atoms of two dimers in one row (Si–Si₂H₅ and Si–H)", "note": "Its own record lists a doubt. In one of its states a bare dimer is flat, and the methods disagree on what that costs.", "r²SCAN+rVV10": 0.74, "HSE06-D3(BJ)": 0.85, "rev-vdW-DF2": 0.91, "RPBE": 1.11}, {"member": "at the two atoms of one dimer (Si–Si₂H₅ and Si–H)", "note": "Its own record lists a doubt.", "r²SCAN+rVV10": 1.41, "HSE06-D3(BJ)": 1.49, "rev-vdW-DF2": 1.35, "RPBE": 1.52}], "agreement": {"margin": 0.03, "all methods but RPBE": {"on_each_member's_sign": {"agree": 2, "disagree": 0}, "on_each_pair's_order": {"agree": 1, "disagree": 0}}, "all methods": {"on_each_member's_sign": {"agree": 2, "disagree": 0}, "on_each_pair's_order": {"agree": 1, "disagree": 0}}, "HSE06-D3(BJ) against r²SCAN+rVV10": {"on_each_member's_sign": {"agree": 2, "disagree": 0}, "on_each_pair's_order": {"agree": 1, "disagree": 0}, "mean_difference": 0.095, "mean_absolute_difference_as_percent_of_the_mean_size": 8.8, "mean_absolute_difference_in_changes_between_members_as_percent_of_their_mean_size": 4.5}, "rev-vdW-DF2 against r²SCAN+rVV10": {"on_each_member's_sign": {"agree": 2, "disagree": 0}, "on_each_pair's_order": {"agree": 1, "disagree": 0}, "mean_difference": 0.055, "mean_absolute_difference_as_percent_of_the_mean_size": 10.7, "mean_absolute_difference_in_changes_between_members_as_percent_of_their_mean_size": 34.3}, "RPBE against r²SCAN+rVV10": {"on_each_member's_sign": {"agree": 2, "disagree": 0}, "on_each_pair's_order": {"agree": 1, "disagree": 0}, "mean_difference": 0.24, "mean_absolute_difference_as_percent_of_the_mean_size": 22.3, "mean_absolute_difference_in_changes_between_members_as_percent_of_their_mean_size": 38.8}}}, {"quantity": "the reaction energy, in eV", "methods_and_checks": ["Plane-wave PAW DFT on slabs in the DFT code, with no zero-point terms. A learned potential proposed the structures, r²SCAN+rVV10 converged them, and any other method is a single point on those. This sort of step missed our check against measurements. Against a barrier that we estimated from the measured lifetime of SiH₃ on Si(001) and an assumed prefactor, with zero-point terms added and the lowest of our mechanisms, r²SCAN+rVV10 was 0.34 eV too low (36% of its size). On the same structures the error was 0.34 eV (37%) in HSE06-D3(BJ), 0.53 eV (56%) in rev-vdW-DF2, 0.40 eV (43%) in RPBE. RPBE has no dispersion term, so can put a state that dispersion binds, as it does a large adsorbed molecule, far too high. The methods' agreement is therefore also counted without it."], "members": [{"member": "at neighbouring atoms of two dimers in one row (Si–Si₂H₅ and Si–H)", "note": "Its own record lists a doubt. In one of its states a bare dimer is flat, and the methods disagree on what that costs.", "r²SCAN+rVV10": -1.08, "HSE06-D3(BJ)": -1.02, "rev-vdW-DF2": -0.81, "RPBE": -0.71}, {"member": "at the two atoms of one dimer (Si–Si₂H₅ and Si–H)", "note": "Its own record lists a doubt.", "r²SCAN+rVV10": -0.88, "HSE06-D3(BJ)": -0.82, "rev-vdW-DF2": -0.78, "RPBE": -0.85}], "agreement": {"margin": 0.03, "all methods but RPBE": {"on_each_member's_sign": {"agree": 2, "disagree": 0}, "on_each_pair's_order": {"agree": 0, "disagree": 0, "too_close_to_tell": 1}}, "all methods": {"on_each_member's_sign": {"agree": 2, "disagree": 0}, "on_each_pair's_order": {"agree": 0, "disagree": 1}}, "HSE06-D3(BJ) against r²SCAN+rVV10": {"on_each_member's_sign": {"agree": 2, "disagree": 0}, "on_each_pair's_order": {"agree": 1, "disagree": 0}, "mean_difference": 0.06, "mean_absolute_difference_as_percent_of_the_mean_size": 6.1, "mean_absolute_difference_in_changes_between_members_as_percent_of_their_mean_size": 0.0}, "rev-vdW-DF2 against r²SCAN+rVV10": {"on_each_member's_sign": {"agree": 2, "disagree": 0}, "on_each_pair's_order": {"agree": 0, "disagree": 0, "too_close_to_tell": 1}, "mean_difference": 0.185, "mean_absolute_difference_as_percent_of_the_mean_size": 18.9, "mean_absolute_difference_in_changes_between_members_as_percent_of_their_mean_size": 85.0}, "RPBE against r²SCAN+rVV10": {"on_each_member's_sign": {"agree": 2, "disagree": 0}, "on_each_pair's_order": {"agree": 0, "disagree": 1}, "mean_difference": 0.2, "mean_absolute_difference_as_percent_of_the_mean_size": 20.4, "mean_absolute_difference_in_changes_between_members_as_percent_of_their_mean_size": 170.0}}}]}